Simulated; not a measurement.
{"formula": "CuAlSe2", "space_group": "I-42d", "property": "point defect", "of": {"defect": "interstitial Al"}, "method": {"name": "HSE06 supercell at one k-point, with the atoms held where r²SCAN left them after a search in PBEsol, and corrected for its size", "program": "VASP 6.6.1, with our DFT code for the band gap and the permittivities, and pydefect 0.10.1 for the correction", "known_error": "This sort of defect wasn't checked systematically, but donors' levels deeper than 0.1 eV were 0.3 eV from measured ones on average, and anion vacancies' 0.5 eV."}, "notes": ["Charges from +3 to −3 were calculated, in a supercell of 48 atoms whose images lie 10.4 Å apart. There, at one k-point, VASP relaxed 15 defect structures with PBEsol, and then, with r²SCAN, the best at each charge that the defect held. A relaxation stops, often at its first step in the second functional, once it is predicted to gain under 4 meV more in the first or 8 meV in the second, and that gain is counted. One that runs out of steps may have up to 50 meV left. The size correction (after Kumagai and Oba) uses a static permittivity of 8.8 to 9.0 by axis.", "VASP then ran HSE06 on six of the defect's structures and on the perfect cell, with the atoms held. Those are the states that were stable in r²SCAN or might become so, and the hybrid hasn't tested any other charge. The valence-band top is the perfect cell's highest level, moved by r²SCAN's step from its k-point to the true top, and the gap of 2.3 eV is HSE06's by our DFT code.", "Each charge's spin was chosen in PBEsol, at a k-point that splits degenerate levels, so a higher one may be the true one. Only a few of its possible places were calculated, so a lower one may have been missed. Only the nearest neighbours are listed, so longer bonds may be left out.", "The remaining notes are on the crystal's structure and ground state.", "r²SCAN puts Cu's and Ag's filled d levels too high, so such a compound's gap is typically 0.6 to 1.1 eV too narrow, and can close."], "caution": "Some of these results are doubtful; see the notes after them.", "structure": {"cell": {"a": 5.595, "c": 11.046}, "sites": [["Cu", "4a", 0, 0, 0], ["Al", "4b", 0, 0, 0.5], ["Se", "8d", 0.2526, 0.25, 0.125]], "relaxed_in": "r²SCAN", "starting_structure": "a measured one from the Crystallography Open Database"}, "values": {"host_band_gap_eV": 2.28, "stable_charges": [3, 2, 1, -1], "transition_levels": [{"charges": "+3/+2", "above_valence_band_eV": 0.42, "below_conduction_band_eV": 1.86}, {"charges": "+2/+1", "above_valence_band_eV": 0.56, "below_conduction_band_eV": 1.72}, {"charges": "+1/-1", "above_valence_band_eV": 1.89, "below_conduction_band_eV": 0.39}]}, "ground_state": {"method": "r²SCAN", "program": "our DFT code", "energy_above_hull_meV_per_atom": 0, "magnetic_order": "none"}, "notes_on_the_results": {"notes": ["As the Fermi level rises through the gap, the defect's charge goes from +3 to +2, then +1, then −1. (+3/+2) lies 0.42 eV above the valence-band top and 1.86 eV below the conduction-band bottom. (+2/+1) lies 0.56 eV above the valence-band top and 1.72 eV below the conduction-band bottom. (+1/−1) lies 1.89 eV above the valence-band top and 0.39 eV below the conduction-band bottom. It takes more than one electron at once (negative U), and there the charge 0 lies 0.36 eV higher by a hydrogen-like estimate.", "Counting from the valence-band top, the study from r²SCAN's energies, in the same gap, has (+3/+2) at 0.39 eV; (+2/+1) at 0.67 eV; (+1/−1) at 1.91 eV.", "At a charge of +3, it has 4 Se at 2.43 to 2.46 Å and 3 Cu at 2.54 to 2.71 Å. At a charge of +2, with one unpaired electron and 33% of the atoms' spin on one Al, it has 2 Cu at 2.39 Å, 5 Se at 2.53 to 2.87 Å and 2 Al at 2.75 Å. At a charge of +1, it has 2 Cu at 2.41 Å, 4 Se at 2.51 to 2.87 Å and 2 Al at 2.59 to 2.63 Å. At a charge of −1, it has 2 Se at 2.40 to 2.51 Å, 2 Al at 2.63 to 2.77 Å and 2 Cu at 2.67 to 2.79 Å, and one Al atom has moved 1.6 Å away from it.", "The charge +2 is stable by only 0.07 eV, which is within this method's error, so it may not be stable at all."]}, "run_times": {"this_property": ["Our DFT code, r²SCAN single point (8 atoms, 75 k-points): 9 s on 4 vCPUs (Intel Xeon).", "Our DFT code, HSE06 single point with band energies (8 atoms, 75 k-points, bands at 1 k-point): 74 s on 16 vCPUs (Intel Xeon).", "Our DFT code, r²SCAN single point with band energies (8 atoms, 147 k-points, bands at 4 k-points): 14 s on 4 vCPUs (Intel Xeon).", "Our DFT code, r²SCAN DFPT Γ-point phonons, permittivity and Born charges with their ground state (8 atoms, 5×5×5 k-mesh, 6×6×6 k-mesh for the field's response in a reduced basis): 4.8 min on 16 vCPUs (Intel Xeon).", "pydefect, finite-size charge corrections, 24 runs: 2 to 3 s each on 4 vCPUs (AMD EPYC), summing to 59 s.", "Its runs, timed or not, include those on the perfect crystal, and the semilocal search for the defect's structures."]}}